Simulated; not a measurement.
{"formula": "BeNH", "space_group": "P4/nmm", "property": "one free layer's structure and bands, and the energy to peel it off the crystal", "method": {"name": "r²SCAN+rVV10, with HSE06 for the gap that is marked so", "program": "dft", "known_error": "In our tests its exfoliation energies lay within the wide scatter of measurements for three crystals and 35% under the one measurement for a fourth, the gaps of 11 monolayers were on average a fifth narrower than tunnelling spectra give on a substrate (which itself narrows them), and the ionisation energies of three dichalcogenides were within 0.15 eV of the usual values on a substrate, so that with the narrow gaps their affinities came out 0.4 to 0.6 eV too large, while wide-gap BN's ionisation energy was 1.5 eV too small. Those tests were all without HSE06."}, "notes": ["The layers touch through hydrogen atoms and may be held by hydrogen bonds, which hold none of the crystals in our tests.", "The layer's values leave out spin–orbit coupling.", "The shortest contact between the crystal's layers is H–H.", "The layer was relaxed with about 14 Å of vacuum between its images, keeping its symmetry, and wasn't tested for distortions or unstable vibrations. Its cell is converged to about 0.3% by its stress, with any steps made between relaxations in fixed cells.", "The space group and the ground state are the bulk crystal's, as are the sizes of the errors in the later notes, though their warnings about the method hold for the layer too.", "The remaining notes are on the crystal's structure and ground state.", "The gap in r²SCAN+rVV10 is typically 20 to 30% too narrow, by our tests."], "caution": "Some of these results are doubtful; see the notes after them.", "values": {"exfoliation_energy_meV_per_Å2": 23.8, "exfoliation_energy_meV_per_atom": 37, "layer_band_gap_eV": 3.76, "layer_gap_is_direct": true, "layer_valence_top_at": "Γ", "layer_conduction_bottom_at": "Γ", "layer_band_gap_hse06_eV": 4.2, "layer_ionisation_energy_eV": 4.28, "layer_electron_affinity_eV": 0.52, "layer_magnetic_order": "none", "layer_thickness_between_outermost_nuclei_Å": 3.64, "layer_strain_when_freed_percent": 0.0, "layer_spacing_in_the_crystal_Å": 4.52, "shortest_contact_between_layers_Å": 2.34}, "structure": {"free_layer": {"layer_group_in_its_standard_setting": "p4/nmm", "cell": {"a": 3.064, "b": 3.064, "gamma": 90.0}, "columns": ["element", "x", "y", "height_Å"], "atoms": [["Be", 0.0, 0.5, 0.0], ["Be", 0.5, 0.0, 0.0], ["N", 0.5, 0.5, -0.806], ["N", 0.0, 0.0, 0.806], ["H", 0.5, 0.5, -1.818], ["H", 0.0, 0.0, 1.818]], "relaxed_in": "r²SCAN+rVV10"}, "bulk_crystal": {"origin_choice": 2, "cell": {"a": 3.064, "c": 4.52}, "sites": [["Be", "2a", 0.75, 0.25, 0], ["N", "2c", 0.25, 0.25, 0.179], ["H", "2c", 0.25, 0.25, 0.4032]], "relaxed_in": "r²SCAN+rVV10", "starting_structure": "a calculated one from the Open Quantum Materials Database"}}, "ground_state": {"method": "r²SCAN+rVV10", "program": "dft", "energy_above_hull_meV_per_atom": 0, "magnetic_order": "none"}, "notes_on_the_results": {"notes": ["Where the edges lie is less sure than the gap, since other valleys may come close.", "In HSE06, by the DFT code, at the same positions and without spin–orbit coupling, the layer's gap is 4.20 eV, direct or nearly so. The crystal's gap in HSE06 is 4.65 eV.", "The lowest empty level lies so near the vacuum's that it may be a diffuse state, which spreads out from the layer's faces. Its depth, and so the gap and the affinity, can depend much on the functional."]}, "run_times": {"this_property": ["r²SCAN+rVV10 single point, 4 runs (6 atoms): from 3 s (384 k-points) to 5 s (64 k-points, cell with vacuum) on 4 vCPUs (AMD EPYC), summing to 16 s.", "r²SCAN+rVV10 relaxation in a fixed cell (6 atoms, 64 k-points, cell with vacuum, 4 steps): 9 s on 4 vCPUs (AMD EPYC).", "r²SCAN+rVV10 single point with band energies, 6 runs (6 atoms, 64 k-points, cell with vacuum): from 3 s (bands at 13 k-points) to 6 s (bands at 8 k-points) on 4 vCPUs (AMD EPYC), summing to 28 s.", "HSE06 single point with band energies (6 atoms, 36 k-points, bands at 1 k-point): 3 s on 16 vCPUs (AMD EPYC).", "HSE06 single point with band energies (6 atoms, 108 k-points, bands at 2 k-points): 5 s on 16 vCPUs (Intel Xeon).", "Together these used 5.7 vCPU-minutes."]}}